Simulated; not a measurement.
{"formula": "Ca7Ni4Sn13", "space_group": "P4/m", "property": "surface energy and work function", "of": {"face": "(1 3 1)", "termination": "Ni, with Ni at 0.20 Å and Sn at 0.39 Å beneath it as cut"}, "method": {"name": "r²SCAN on a slab", "program": "dft", "known_error": "In our r²SCAN tests, work functions were 0.2 eV too low on average and up to 0.7 (37 faces of 16 crystals), and five elements' mean surface energies within 21% of measurement; compounds' are untested."}, "notes": ["The slab has no spin, so any moment that Ni would take up at the face is left out.", "The surface stress is rough: in our test on one face of a metal, it went from 0.8 to 1.9 N/m with the mesh and the thickness.", "The slab is bare and stoichiometric. A learned potential (PET-OMat) chose its cut and starting positions, from which r²SCAN relaxed it. A reconstruction may have been missed, and no other thickness was tried.", "The values leave out spin–orbit coupling."], "structure": {"cell": {"a": 11.209, "c": 4.586}, "sites": [["Ca", "1a", 0, 0, 0], ["Ca", "2f", 0, 0.5, 0.5], ["Ca", "4k", 0.3299, 0.3386, 0.5], ["Ni", "4j", 0.1194, 0.7255, 0], ["Sn", "1c", 0.5, 0.5, 0], ["Sn", "4j", 0.1104, 0.2844, 0], ["Sn", "4j", 0.2134, 0.5192, 0], ["Sn", "4k", 0.076, 0.8091, 0.5]], "relaxed_in": "r²SCAN", "starting_structure": "a measured one from the Crystallography Open Database", "slab": {"atoms": 96, "thickness_A": 11.2, "surface_cell": {"a": 12.11, "b": 17.75, "gamma": 72.9}}}, "values": {"surface_energy_J_per_m2": 0.71, "work_function_eV": 3.85, "tensile_surface_stress_averaged_over_directions_N_per_m": 0.7, "outer_atoms_move_out_from_slab_middle_A": {"Ni": -0.57}}, "ground_state": {"method": "r²SCAN", "program": "dft", "energy_above_hull_meV_per_atom": 1, "magnetic_order": "none"}, "notes_on_the_results": {"notes": ["The cut breaks 16.5 Ca–Sn (3.18 to 3.57 Å), 5.8 Ca–Ni (3.36 to 3.67 Å), 4.9 Sn–Sn (2.87 to 3.27 Å), 3.9 Ni–Sn (2.52 to 2.61 Å) and 1.0 Ca–Ca (3.72 Å) bonds per nm², for the two new faces together."]}, "run_times": {"this_property": ["The learned potential PET-OMat, first guess at the structure, which DFT may not use (24 atoms): 12 s on 4 vCPUs (AMD EPYC).", "The learned potential PET-OMat, screening and relaxations of candidate slabs, 3 runs (at most 112 atoms): from 2.1 min (1 face) to 5.9 min (13 faces) on 16 vCPUs (AMD EPYC), summing to 11 min.", "r²SCAN relaxation in a fixed cell, 6 runs (cell with vacuum): from 61 s (24 atoms, 32 k-points, 5 steps) to 4.5 min (96 atoms, 9 k-points, 6 steps) on 16 vCPUs (AMD EPYC), summing to 19 min.", "r²SCAN single point, 11 runs: from 55 s (24 atoms, 60 k-points, cell with vacuum) to 4.2 min (96 atoms, 20 k-points, cell with vacuum) on 16 vCPUs (AMD EPYC), summing to 24 min.", "Together these used 14 vCPU-hours.", "These runs were for 6 cuts of its faces together."]}}